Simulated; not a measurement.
{"formula": "SnSe", "space_group": "Pnma", "property": "the electronic and static permittivities, Born charges and optical vibrations at Γ", "method": {"name": "the dielectric response, starting from the crystal as relaxed in r²SCAN", "program": "our DFT code", "run_in": "r²SCAN", "as_run": ["Our DFT code calculated the response to a field and the vibrations at Γ by perturbation theory in r²SCAN, for the relaxed crystal."], "by_quantity": ["birefringence: r²SCAN, of the electrons alone, at long wavelengths; in size", "refractive index: r²SCAN, of the electrons alone, at long wavelengths"], "in_general": "Perturbation theory gives the electronic permittivity and, except in most magnets, the Born charges. Where it can't take the ground state's functional, another stands in. Harmonic vibrations give the ions' part. Against measurements, r²SCAN's electronic permittivity was typically 5% off (HSE06's 2%), at worst 31% high or 66% low, and the top frequency 3%. Across 120 crystals, r²SCAN's static permittivity was typically 4% off below 20, and 21% above. Our DFT code gives the electrons' response and force constants. A repeat uses VASP. Our own scripts take slopes where runs give only forces or Berry phases, impose symmetry and sum rules, find the modes, and apply Gonze and Lee's formulas.", "caveats": ["In our tests r²SCAN's ε∞ was 7% above measurement in GaAs, but 29% in Cu₂O, whose band edge has d states."]}, "notes": ["Our DFT code calculated the response to a field and the vibrations at Γ by perturbation theory in r²SCAN, for the relaxed crystal."], "caution": "Some of these results are doubtful; see the notes after them.", "structure": {"cell": {"a": 11.68, "b": 4.124, "c": 4.7}, "sites": [["Sn", "4c", 0.1201, 0.25, 0.1249], ["Se", "4c", 0.3521, 0.25, 0.0121]], "relaxed_in": "r²SCAN", "starting_structure": "a calculated one from the Materials Project"}, "values": {"electronic_permittivity": 13.24, "static_permittivity": 24.9, "refractive_index": 3.639, "birefringence": 0.198, "lowest_optical_vibration_at_Γ_in_cm⁻¹": 32, "highest_vibration_at_Γ_without_the_longitudinal_shift_in_cm⁻¹": 194, "highest_vibration_at_Γ_with_the_longitudinal_shift_in_cm⁻¹": 194}, "notes_on_the_results": {"notes": ["Electronic permittivity ε∞, with the ions held: 13.08 along a, 14.05 along b and 12.60 along c, with a mean of 13.24. Well below the gap and above the vibrations, the mean gives a refractive index of 3.639, and the birefringence is 0.198. Light that passes straight through the layers has indices of 3.550 and 3.748, which differ by 0.198. In r²SCAN, whose gaps are usually too narrow, the least direct gap is only 1.35 eV, so the index and the figures that follow from it may be too large. In our tests r²SCAN's ε∞ was 7% above measurement in GaAs, but 29% in Cu₂O, whose band edge has d states.", "Born charges in e, as means over directions: Sn +3.25 (principal values +2.70, +3.49 and +3.55), Se −3.25 (principal values −3.85, −3.55 and −2.34).", "Static permittivity, with the ions free and the cell held: 23.4 along a, 29.4 along b and 22.0 along c, with a mean of 24.9. For a field straight across the layers it is 23.4. Of the 11.7 that the ions add to the mean, 5.12 comes from the vibration at 123 cm⁻¹ (kinetic energy 60% Se and 40% Sn), 2.73 from that at 141 cm⁻¹ (62% Se and 38% Sn) and 2.13 from that at 151 cm⁻¹ (70% Se and 30% Sn). The lowest vibration that adds 0.1 or more is at 64 cm⁻¹ (71% Sn and 29% Se), and adds 0.24. The polar vibrations' mean frequency, weighted by what each adds and taken over inverse squares, is 119 cm⁻¹.", "Optical vibrations at Γ, without the longitudinal shift, run from 32 to 194 cm⁻¹, and number 21. The lowest one's kinetic energy is 63% Sn and 37% Se, and the highest one's 65% Se and 35% Sn. With the field that a long polar wave brings, the polar vibrations reach 192 cm⁻¹ at most, so the highest frequency is still the 194 of one that isn't polar."], "on_the_method": {"caveats": ["In r²SCAN, whose gaps are usually too narrow, the least direct gap is only 1.35 eV, so the index and the figures that follow from it may be too large."]}}, "run_times": {"this_calculation": ["Our DFT code, r²SCAN DFPT Γ-point phonons, permittivity and Born charges with their ground state (8 atoms, 100 k-points, 1,008-point k-mesh for the field's response in a reduced basis): 12 min on 16 vCPUs (Intel Xeon)."]}}